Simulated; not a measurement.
{"formula": "Cs2RbAg2Br7", "space_group": "I4/mmm", "property": "relaxed structure and formation energy", "method": {"name": "r²SCAN+rVV10", "program": "dft"}, "notes": ["A learned potential took the relaxation's first steps, and DFT finished it. No distortion of lower symmetry was looked for, except any that an order of spins or orbitals brings, so the crystal may be unstable against one.", "The hull is built from a list of measured and predicted phases of these elements, in the same method. Most of those were relaxed by a learned potential and then loosely by DFT, which in a few left the potential's cell as it was.", "In our tests the cohesive energies of 22 transition metals missed by 0.4 eV per atom on average, and a compound carries its elements' errors in proportion.", "The states at the Fermi level are averaged over about 0.1 eV.", "A label such as Br1 counts that element's sites, in the structure's order.", "The formation energy is relative to bcc Cs, bcc Rb, fcc Ag and solid Br₂.", "Our list of phases has no other structure of this formula, so none was compared."], "caution": "Some of these results are doubtful; see the notes after them.", "structure": {"cell": {"a": 5.371, "c": 27.826}, "sites": [["Cs", "4e", 0, 0, 0.1794], ["Rb", "2a", 0, 0, 0], ["Ag", "4e", 0, 0, 0.4047], ["Br", "2b", 0, 0, 0.5], ["Br", "4e", 0, 0, 0.3081], ["Br", "8g", 0, 0.5, 0.0892]], "relaxed_in": "r²SCAN+rVV10", "before_relaxation": {"source": "a calculated one from the Alexandria database", "space_group": "I4/mmm", "cell": {"a": 5.501, "c": 28.479}, "sites": [["Cs", "4e", 0, 0, 0.1791], ["Rb", "2a", 0, 0, 0], ["Ag", "4e", 0, 0, 0.405], ["Br", "2b", 0, 0, 0.5], ["Br", "4e", 0, 0, 0.3095], ["Br", "8g", 0, 0.5, 0.0893]]}}, "values": {"formation_energy_eV_per_atom": -1.236, "energy_above_hull_meV_per_atom": 13, "cohesive_energy_eV_per_atom": 2.83, "band_gap_eV": 0.0, "states_at_fermi_level_per_eV_per_atom": 0.18, "unenhanced_sommerfeld_coefficient_mJ_per_K2_per_mol_of_atoms": 0.42, "density_g_per_cm3": 4.66, "volume_Å3_per_atom": 33.44, "magnetic_order": "none", "dimensions_of_bonding": 3, "is_polar": false, "nearest_neighbours_Å": {"Ag–Br": 2.65, "Cs–Br": 3.58, "Rb–Br": 3.66}, "neighbours": {"Cs": "9 Br (1 at 3.58, 4 at 3.68 and 4 at 3.81 Å)", "Rb": "12 Br (8 at 3.66 and 4 at 3.80 Å) [RbBr₁₂ cuboctahedron]", "Ag": "6 Br (1 at 2.65 and 5 at 2.69 Å) [AgBr₆ octahedron, angles 86 to 94°]", "Br1": "2 Ag at 2.65 Å (180° apart) and 4 Rb at 3.80 Å", "Br2": "1 Ag at 2.69 Å and 5 Cs (1 at 3.58 and 4 at 3.81 Å)", "Br3": "2 Ag at 2.69 Å (173° apart), 2 Rb at 3.66 Å and 2 Cs at 3.68 Å"}, "lowest_mixture_of_other_formulas": [{"formula": "CsAgBr3", "space_group": "Pm-3m", "share_of_atoms": 0.833, "formation_energy_eV_per_atom": -1.103, "structure_is_from": "the Materials Project"}, {"formula": "RbBr", "space_group": "Pm-3m", "share_of_atoms": 0.167, "formation_energy_eV_per_atom": -1.985, "structure_is_from": "the Materials Project"}], "energy_above_that_mixture_meV_per_atom": 13}, "notes_on_the_results": {"notes": ["Through its 6 Br, Ag shares corners with 5 Ag (Ag–Br–Ag 173 to 180°). That count leaves out Cs and Rb.", "The RbBr in the mixture lies 3 meV per atom below its usual form, which is in space group Fm-3m (COD 9009737).", "No lower state came from starting with parallel or opposed spins.", "By the formula's charges, there are holes on its Ag or its anions, which r²SCAN+rVV10 may spread too far. So the real crystal may have moments or a gap, as most other salts with such holes do in our calculations."], "on_the_method": {"known_error": "On compounds with a large volume per atom in our tests, it missed measured formation enthalpies by 0.06 eV per atom and volumes by 1.7% on average. Its competing phases and elements may have used any of our builds. Put on one zero, their energies agreed within 0.13 meV per atom in nine of ten, but about one magnetic run in fifty ended in another state."}}, "run_times": {"relaxation_and_ground_state": ["The learned potential PET-MAD, first guess at the structure, which DFT may not use (12 atoms): 10 s on 4 vCPUs (AMD EPYC).", "r²SCAN+rVV10 single point, 7 runs (12 atoms): from 12 s (64 k-points, light settings) to 28 s (64 k-points, spin-polarised, light settings) on 4 vCPUs (Intel Xeon), summing to 2.4 min.", "r²SCAN+rVV10 single point, 9 runs: from 7 s to 23 s (both of those: 24 atoms, 32 k-points, spin-polarised, light settings) on 16 vCPUs, summing to 2.2 min.", "r²SCAN+rVV10 relaxation (12 atoms, 100 k-points, 4 steps): 13 s on 16 vCPUs (Intel Xeon).", "r²SCAN+rVV10 single point with band energies (12 atoms, 128 k-points, bands at 65 k-points): 33 s on 16 vCPUs (Intel Xeon).", "Together these used 58 vCPU-minutes."]}}